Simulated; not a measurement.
{"material": "YZn on 3C-SiC(001)", "family": "contacts to silicon carbide", "design": {"semiconductor": "3C-SiC", "face": "(001)", "contact": "YZn"}, "name": "YZn on 3C-SiC(001)", "semiconductor": "3C-SiC", "semiconductor_face": "(001)", "contact": "YZn", "contact_structure": "relaxed from COD 1541248", "contact_space_group": "Pm-3m", "spin": "none, so any magnetic order is left out", "terminating_element": null, "segregated_element": null, "method": "Periodic cells of alternating semiconductor and contact, each with two interfaces and its own orientation of the contact, which takes the strain. The learned potential PET-MAD chose each cell's endings and arrangement. Our DFT code then relaxed all but the semiconductor's middle in r²SCAN (PAW, 480 eV). A barrier joins r²SCAN's Fermi level to the bulk's HSE06 band edges through the electrostatic potential in that middle, with spin–orbit coupling in the valence edge. It and the interface energy are means of the cell's two interfaces. The interface energy is against the bulk semiconductor and the strained contact, whose strain energy is the learned potential's, at the chemical potentials given, which are in the middle of any range that is left free, and against the pure element for any added atoms. That with no reservoir has each cell at the potentials that favour it least, of those that the two crystals allow. A relaxation has settled once its forces are under 0.12 eV/Å and the next step promises under 0.03 eV, or once they are under 0.35 eV/Å and two steps have gained under 0.03 eV.", "check_against_measurements": {"summary": "This method failed its comparison with measurements on such contacts. Against 8 published barriers of cleanly laid or reacted contacts on bare 6H-SiC, it was 0.39 eV off (root mean square), and 0.18 eV too high on average. Seven more, on oxygen-covered 3C-SiC, were 0.71 eV too low. Over all 15, the difference between two contacts was 0.51 eV off, which is worse than the 0.41 eV of predicting none, and had the right sign in only 12 of 23 pairs that differ by 0.2 eV or more. Most compounds, and interface energies, are unchecked. The calculated gaps are 0.11 to 0.14 eV under the measured ones in Hara's thesis (Kyoto University). So these values are this method's, and aren't known to be a real contact's.", "properties": {}}, "notes": ["every interface is clean and at 0 K; the search lets the outer 3 to 4 Å of each crystal mix, which for a reactive metal can take up most or all of the contact, as that may be only 11 Å thick", "the search is short and can miss the lowest arrangement, and the barriers have no image lowering or band bending", "the k-mesh is shifted to leave out the zone's centre, so states at a band's very edge aren't sampled; a negative barrier means that the Fermi level lies in the band, and its size is rough", "VASP supplied the band edges' small steps from the k-mesh to the true extrema, and the spin–orbit shift"], "electron_barrier_eV": 0.46, "hole_barrier_eV": 1.76, "hse06_band_gap_eV": 2.22, "interface_energy_J_per_m2": 1.43, "interface_energy_with_no_reservoir_J_per_m2": 1.88, "values_are": "means over the cells", "cells_without_a_result": 0, "barrier_standard_error_eV": 0.18, "barrier_standard_error_is": "from the difference between a cell's two interfaces", "chemical_potentials_against_the_elements_eV": {"Si": -0.36, "C": -0.36, "Y": -0.41, "Zn": -0.41}, "cells": [{"contact_face": "(100)", "contact_strains_percent": [-3.5, -3.5], "area_angstrom2": 47.4, "formula": "C45Si50Y16Zn12", "electron_barrier_eV": 0.33, "hole_barrier_eV": 1.89, "interface_energy_J_per_m2": 1.3, "k_mesh": [4, 4, 1], "largest_force_eV_per_angstrom": 0.075, "relaxation_settled": true, "thickest_mixed_layer_angstrom": 0.0, "contact_atoms": 28, "contact_atoms_over_3.6_angstrom_from_the_semiconductors": 20, "structure_from_the_learned_potential": {"lattice_angstrom": [[3.079, 6.157, 0.0], [-6.157, 3.079, 0.0], [-1.503, -0.04, 35.335]], "species": ["Zn", "Zn", "Zn", "Zn", "Y", "Y", "Y", "Y", "Si", "Si", "Si", "Si", "Si", "C", "C", "C", "C", "C", "Si", "Si", "Si", "Si", "Si", "C", "C", "C", "C", "C", "Si", "Si", "Si", "Si", "Si", "C", "C", "C", "C", "C", "Si", "Si", "Si", "Si", "Si", "C", "C", "C", "C", "C", "Si", "Si", "Si", "Si", "Si", "C", "C", "C", "C", "C", "Si", "Si", "Si", "Si", "Si", "C", "C", "C", "C", "C", "Si", "Si", "Si", "Si", "Si", "C", "C", "C", "C", "C", "Si", "Si", "Si", "Si", "Si", "C", "C", "C", "C", "C", "Si", "Si", "Si", "Si", "Si", "C", "C", "C", "C", "C", "Si", "Si", "Si", "Si", "Si", "Y", "Y", "Y", "Y", "Zn", "Zn", "Zn", "Zn", "Y", "Y", "Y", "Y", "Zn", "Zn", "Zn", "Zn", "Y", "Y", "Y", "Y"], "cartesian_positions_angstrom": [[-1.545, 6.196, -14.837], [0.01, 1.56, -14.66], [1.557, 4.637, -14.572], [-3.073, 3.098, -14.328], [0.218, 6.675, -12.722], [-3.286, 5.668, -12.709], [-0.516, 3.246, -12.387], [-5.632, 2.927, -12.394], [1.541, 4.623, -10.425], [-1.782, 4.724, -10.323], [-1.302, 7.596, -10.328], [-1.752, 1.486, -10.312], [-4.407, 4.682, -10.31], [-4.623, 3.07, -9.331], [-1.539, 3.096, -9.329], [1.535, 6.12, -9.242], [1.541, 3.127, -9.241], [-1.54, 6.161, -9.171], [-3.072, 9.23, -8.194], [-3.08, 3.082, -8.196], [-0.009, 3.091, -8.193], [-3.084, 6.192, -8.129], [0.005, 6.129, -8.128], [0.0, 1.542, -7.116], [-3.071, 1.548, -7.093], [-3.087, 4.616, -7.093], [-3.075, 7.722, -7.066], [-0.004, 4.599, -7.065], [-1.532, 1.544, -5.998], [-4.625, 4.618, -5.998], [-1.533, 7.706, -5.985], [-1.546, 4.613, -5.985], [1.54, 4.62, -5.979], [-4.618, 3.085, -4.902], [1.54, 3.076, -4.904], [1.537, 6.164, -4.904], [-1.54, 3.076, -4.902], [-1.54, 6.159, -4.906], [0.0, 6.157, -3.81], [-3.079, 3.079, -3.81], [-3.079, 6.157, -3.81], [0.0, 0.0, -3.81], [0.0, 3.079, -3.81], [-3.079, 1.539, -2.721], [-3.079, 4.618, -2.721], [-3.079, 7.696, -2.721], [0.0, 1.539, -2.721], [0.0, 4.618, -2.721], [1.539, 4.618, -1.633], [-1.539, 1.539, -1.633], [-1.539, 4.618, -1.633], [-1.539, 7.696, -1.633], [-4.618, 4.618, -1.633], [1.539, 6.157, -0.544], [-1.539, 3.079, -0.544], [-1.539, 6.157, -0.544], [-4.618, 3.079, -0.544], [1.539, 3.079, -0.544], [-3.079, 6.157, 0.544], [0.0, 0.0, 0.544], [0.0, 3.079, 0.544], [0.0, 6.157, 0.544], [-3.079, 3.079, 0.544], [-3.079, 7.696, 1.633], [0.0, 1.539, 1.633], [0.0, 4.618, 1.633], [-3.079, 1.539, 1.633], [-3.079, 4.618, 1.633], [-1.539, 4.618, 2.721], [-1.539, 7.696, 2.721], [-4.618, 4.618, 2.721], [1.539, 4.618, 2.721], [-1.539, 1.539, 2.721], [-1.539, 6.157, 3.81], [-4.618, 3.079, 3.81], [1.539, 3.079, 3.81], [1.539, 6.157, 3.81], [-1.539, 3.079, 3.81], [-0.002, 3.083, 4.904], [0.003, 6.149, 4.904], [-3.072, 3.072, 4.894], [-3.078, 6.155, 4.89], [-0.006, 0.003, 4.894], [-3.099, 7.698, 5.974], [-3.056, 4.612, 5.975], [0.004, 7.687, 5.998], [-0.004, 1.545, 5.998], [0.0, 4.615, 6.02], [-1.569, 7.688, 7.037], [-4.587, 4.621, 7.036], [1.548, 4.621, 7.099], [-1.546, 4.604, 7.1], [-1.54, 1.535, 7.1], [-4.618, 3.076, 8.078], [-1.581, 6.155, 8.146], [-4.576, 6.152, 8.152], [-1.552, 3.077, 8.239], [1.55, 6.148, 8.237], [-0.06, 6.367, 9.213], [0.058, 2.857, 9.219], [0.102, 0.24, 9.228], [-3.182, 2.836, 9.235], [-3.074, 6.14, 9.326], [1.691, 5.116, 11.273], [-1.702, 4.08, 11.315], [-1.049, 7.465, 11.616], [-5.127, 4.808, 11.626], [-1.541, 1.535, 13.231], [-3.062, 6.113, 13.471], [0.034, 4.588, 13.558], [-4.524, 3.081, 13.747], [-2.28, 3.796, 15.276], [0.779, 2.362, 15.306], [-0.704, 6.83, 15.293], [2.384, 5.408, 15.208], [-3.039, 6.154, 17.115], [0.059, 4.611, 17.163], [-4.575, 3.056, 17.081], [-1.501, 1.51, 17.112], [-2.29, 3.867, 19.008], [0.754, 2.244, 18.931], [-0.669, 6.959, 18.94], [2.38, 5.346, 18.988]]}, "structure_relaxed_in_r2scan": {"lattice_angstrom": [[3.079, 6.157, 0.0], [-6.157, 3.079, 0.0], [-1.427, 0.2, 35.432]], "species": ["Zn", "Zn", "Zn", "Zn", "Y", "Y", "Y", "Y", "Si", "Si", "Si", "Si", "Si", "C", "C", "C", "C", "C", "Si", "Si", "Si", "Si", "Si", "C", "C", "C", "C", "C", "Si", "Si", "Si", "Si", "Si", "C", "C", "C", "C", "C", "Si", "Si", "Si", "Si", "Si", "C", "C", "C", "C", "C", "Si", "Si", "Si", "Si", "Si", "C", "C", "C", "C", "C", "Si", "Si", "Si", "Si", "Si", "C", "C", "C", "C", "C", "Si", "Si", "Si", "Si", "Si", "C", "C", "C", "C", "C", "Si", "Si", "Si", "Si", "Si", "C", "C", "C", "C", "C", "Si", "Si", "Si", "Si", "Si", "C", "C", "C", "C", "C", "Si", "Si", "Si", "Si", "Si", "Y", "Y", "Y", "Y", "Zn", "Zn", "Zn", "Zn", "Y", "Y", "Y", "Y", "Zn", "Zn", "Zn", "Zn", "Y", "Y", "Y", "Y"], "cartesian_positions_angstrom": [[-1.368, 5.63, -14.762], [-0.126, 1.553, -14.691], [1.333, 4.513, -14.594], [-2.8, 3.125, -14.414], [0.198, 6.807, -12.74], [-3.288, 5.585, -12.718], [-0.461, 3.33, -12.421], [-5.679, 2.884, -12.438], [1.532, 4.619, -10.419], [-1.767, 4.72, -10.333], [-1.324, 7.613, -10.338], [-1.755, 1.501, -10.325], [-4.397, 4.668, -10.319], [-4.62, 3.07, -9.31], [-1.538, 3.097, -9.313], [1.547, 6.137, -9.239], [1.534, 3.108, -9.231], [-1.54, 6.166, -9.176], [-3.07, 9.236, -8.188], [-3.078, 3.082, -8.187], [-0.01, 3.087, -8.187], [-3.087, 6.192, -8.136], [0.008, 6.133, -8.139], [-0.0, 1.543, -7.096], [-3.071, 1.546, -7.083], [-3.084, 4.618, -7.084], [-3.075, 7.719, -7.06], [-0.003, 4.604, -7.062], [-1.534, 1.543, -5.993], [-4.622, 4.619, -5.994], [-1.534, 7.704, -5.985], [-1.544, 4.616, -5.985], [1.539, 4.621, -5.981], [-4.618, 3.083, -4.898], [1.541, 3.078, -4.899], [1.537, 6.162, -4.898], [-1.539, 3.078, -4.897], [-1.54, 6.159, -4.9], [0.0, 6.157, -3.81], [-3.079, 3.079, -3.81], [-3.079, 6.157, -3.81], [0.0, 0.0, -3.81], [0.0, 3.079, -3.81], [-3.079, 1.539, -2.721], [-3.079, 4.618, -2.721], [-3.079, 7.696, -2.721], [0.0, 1.539, -2.721], [0.0, 4.618, -2.721], [1.539, 4.618, -1.633], [-1.539, 1.539, -1.633], [-1.539, 4.618, -1.633], [-1.539, 7.696, -1.633], [-4.618, 4.618, -1.633], [1.539, 6.157, -0.544], [-1.539, 3.079, -0.544], [-1.539, 6.157, -0.544], [-4.618, 3.079, -0.544], [1.539, 3.079, -0.544], [-3.079, 6.157, 0.544], [0.0, 0.0, 0.544], [0.0, 3.079, 0.544], [0.0, 6.157, 0.544], [-3.079, 3.079, 0.544], [-3.079, 7.696, 1.633], [0.0, 1.539, 1.633], [0.0, 4.618, 1.633], [-3.079, 1.539, 1.633], [-3.079, 4.618, 1.633], [-1.539, 4.618, 2.721], [-1.539, 7.696, 2.721], [-4.618, 4.618, 2.721], [1.539, 4.618, 2.721], [-1.539, 1.539, 2.721], [-1.539, 6.157, 3.81], [-4.618, 3.079, 3.81], [1.539, 3.079, 3.81], [1.539, 6.157, 3.81], [-1.539, 3.079, 3.81], [-0.002, 3.083, 4.902], [-0.0, 6.151, 4.904], [-3.077, 3.072, 4.896], [-3.08, 6.155, 4.892], [-0.005, 0.002, 4.896], [-3.102, 7.697, 5.972], [-3.067, 4.612, 5.973], [-0.004, 7.689, 5.993], [-0.007, 1.544, 5.991], [-0.002, 4.615, 6.006], [-1.577, 7.684, 7.047], [-4.598, 4.623, 7.049], [1.54, 4.622, 7.1], [-1.546, 4.603, 7.094], [-1.546, 1.536, 7.092], [-4.638, 3.076, 8.085], [-1.571, 6.146, 8.139], [-4.601, 6.16, 8.155], [-1.562, 3.073, 8.212], [1.543, 6.151, 8.22], [-0.056, 6.377, 9.224], [0.028, 2.855, 9.235], [0.075, 0.233, 9.249], [-3.189, 2.874, 9.238], [-3.078, 6.104, 9.327], [1.696, 5.05, 11.299], [-1.824, 4.109, 11.376], [-1.004, 7.448, 11.621], [-5.305, 4.79, 11.659], [-1.646, 1.731, 13.326], [-2.962, 5.903, 13.514], [-0.077, 4.614, 13.596], [-4.118, 3.233, 13.661], [-2.184, 3.791, 15.553], [0.846, 2.408, 15.318], [-0.675, 6.846, 15.353], [2.536, 5.465, 14.912], [-3.11, 6.415, 17.153], [0.483, 4.766, 17.188], [-4.776, 3.074, 17.156], [-1.306, 1.196, 17.17], [-2.198, 3.907, 18.786], [0.781, 2.329, 19.037], [-0.589, 7.01, 18.957], [2.498, 5.305, 19.415]]}}, {"contact_face": "(110)", "contact_strains_percent": [5.7, -0.3], "area_angstrom2": 56.9, "formula": "C54Si60Y19Zn17", "electron_barrier_eV": 0.38, "hole_barrier_eV": 1.84, "interface_energy_J_per_m2": 1.53, "k_mesh": [4, 4, 1], "largest_force_eV_per_angstrom": 0.074, "relaxation_settled": true, "thickest_mixed_layer_angstrom": 0.0, "contact_atoms": 36, "contact_atoms_over_3.6_angstrom_from_the_semiconductors": 24, "structure_from_the_learned_potential": {"lattice_angstrom": [[6.157, 0.0, 0.0], [0.0, 9.236, 0.0], [-1.141, 3.129, 36.463]], "species": ["Zn", "Y", "Y", "Zn", "Y", "Zn", "Zn", "Y", "Y", "Zn", "Y", "Y", "Si", "Si", "Si", "Si", "Si", "Si", "C", "C", "C", "C", "C", "C", "Si", "Si", "Si", "Si", "Si", "Si", "C", "C", "C", "C", "C", "C", "Si", "Si", "Si", "Si", "Si", "Si", "C", "C", "C", "C", "C", "C", "Si", "Si", "Si", "Si", "Si", "Si", "C", "C", "C", "C", "C", "C", "Si", "Si", "Si", "Si", "Si", "Si", "C", "C", "C", "C", "C", "C", "Si", "Si", "Si", "Si", "Si", "Si", "C", "C", "C", "C", "C", "C", "Si", "Si", "Si", "Si", "Si", "Si", "C", "C", "C", "C", "C", "C", "Si", "Si", "Si", "Si", "Si", "Si", "C", "C", "C", "C", "C", "C", "Si", "Si", "Si", "Si", "Si", "Si", "C", "C", "C", "C", "C", "C", "Si", "Si", "Si", "Si", "Si", "Si", "Zn", "Y", "Zn", "Zn", "Y", "Y", "Y", "Y", "Y", "Zn", "Zn", "Zn", "Y", "Zn", "Y", "Zn", "Y", "Zn", "Y", "Zn", "Y", "Zn", "Y", "Zn"], "cartesian_positions_angstrom": [[2.548, 4.51, -15.185], [1.506, 1.408, -15.188], [3.86, 7.755, -15.194], [0.719, 7.686, -15.054], [5.673, 4.614, -15.04], [4.712, 1.473, -14.933], [2.759, 9.176, -12.882], [3.28, 2.892, -12.764], [2.042, 6.219, -12.727], [5.115, 6.129, -12.525], [5.945, 9.081, -12.264], [0.115, 3.239, -11.798], [4.259, 7.588, -10.389], [1.859, 1.518, -10.366], [4.327, 1.548, -10.343], [4.283, 4.68, -10.308], [1.797, 7.707, -10.306], [1.888, 4.668, -10.238], [4.611, 9.198, -9.339], [4.628, 3.093, -9.27], [1.529, 3.075, -9.272], [1.567, 0.009, -9.262], [4.577, 6.167, -9.203], [1.55, 6.187, -9.199], [-0.002, 9.23, -8.228], [6.144, 6.165, -8.184], [6.155, 3.084, -8.185], [3.096, 9.228, -8.161], [3.083, 3.087, -8.157], [3.071, 6.172, -8.093], [6.152, 1.533, -7.119], [6.153, 7.712, -7.103], [6.153, 4.618, -7.095], [3.088, 1.539, -7.089], [3.072, 4.611, -7.059], [3.084, 7.718, -7.05], [1.534, 1.536, -6.001], [4.626, 1.54, -5.994], [1.53, 7.707, -5.987], [1.528, 4.614, -5.984], [4.621, 4.615, -5.984], [4.628, 7.707, -5.982], [1.535, 3.074, -4.906], [1.535, 6.161, -4.905], [1.535, 0.005, -4.903], [4.621, 3.077, -4.902], [4.621, 6.159, -4.904], [4.622, 0.007, -4.9], [3.079, 0.0, -3.81], [3.079, 3.079, -3.81], [3.079, 6.157, -3.81], [6.157, 0.0, -3.81], [6.157, 3.079, -3.81], [6.157, 6.157, -3.81], [3.079, 1.539, -2.721], [3.079, 4.618, -2.721], [3.079, 7.696, -2.721], [6.157, 1.539, -2.721], [6.157, 4.618, -2.721], [6.157, 7.696, -2.721], [4.618, 7.696, -1.633], [4.618, 1.539, -1.633], [4.618, 4.618, -1.633], [1.539, 7.696, -1.633], [1.539, 1.539, -1.633], [1.539, 4.618, -1.633], [4.618, 0.0, -0.544], [4.618, 3.079, -0.544], [4.618, 6.157, -0.544], [1.539, 0.0, -0.544], [1.539, 3.079, -0.544], [1.539, 6.157, -0.544], [0.0, 6.157, 0.544], [0.0, 0.0, 0.544], [0.0, 3.079, 0.544], [3.079, 6.157, 0.544], [3.079, 0.0, 0.544], [3.079, 3.079, 0.544], [0.0, 7.696, 1.633], [0.0, 1.539, 1.633], [0.0, 4.618, 1.633], [3.079, 7.696, 1.633], [3.079, 1.539, 1.633], [3.079, 4.618, 1.633], [1.539, 4.618, 2.721], [1.539, 7.696, 2.721], [1.539, 1.539, 2.721], [4.618, 4.618, 2.721], [4.618, 7.696, 2.721], [4.618, 1.539, 2.721], [1.539, 6.157, 3.81], [1.539, 0.0, 3.81], [1.539, 3.079, 3.81], [4.618, 6.157, 3.81], [4.618, 0.0, 3.81], [4.618, 3.079, 3.81], [3.084, 3.076, 4.894], [3.082, 6.16, 4.9], [3.082, -0.005, 4.9], [6.152, 3.077, 4.894], [6.154, 6.158, 4.899], [6.154, -0.008, 4.901], [3.086, 4.618, 5.982], [6.15, 1.534, 5.983], [6.148, 4.619, 5.985], [3.088, 1.533, 5.986], [6.152, 7.69, 6.01], [3.085, 7.697, 6.01], [1.543, 4.605, 7.044], [1.536, 1.544, 7.046], [4.613, 4.61, 7.082], [4.624, 1.538, 7.082], [1.541, 7.691, 7.089], [4.619, 7.692, 7.113], [1.538, 3.075, 8.118], [1.533, 0.014, 8.148], [1.548, 6.132, 8.147], [4.618, 3.074, 8.169], [4.635, 9.228, 8.215], [4.602, 6.155, 8.214], [3.054, 0.182, 9.241], [0.028, 5.966, 9.241], [0.02, 3.16, 9.243], [3.058, 3.0, 9.243], [3.034, 6.015, 9.3], [0.048, 0.115, 9.304], [1.54, 7.684, 11.134], [4.616, 7.689, 11.195], [5.644, 1.7, 11.343], [3.585, 4.456, 11.345], [0.584, 4.639, 11.677], [2.486, 1.499, 11.673], [4.607, 3.072, 13.932], [0.413, 9.157, 13.959], [2.649, 6.218, 13.955], [5.651, 6.245, 13.971], [3.574, 9.132, 13.97], [1.528, 3.068, 14.082], [4.605, 7.683, 16.49], [1.531, 7.681, 16.442], [0.496, 4.663, 16.393], [3.552, 4.612, 16.39], [2.568, 1.482, 16.385], [5.67, 1.535, 16.395], [2.574, 6.09, 18.947], [5.664, 6.232, 18.922], [4.616, 3.078, 18.805], [1.529, 3.061, 18.817], [0.509, 9.262, 18.927], [3.58, 9.202, 18.889]]}, "structure_relaxed_in_r2scan": {"lattice_angstrom": [[6.157, 0.0, 0.0], [0.0, 9.236, 0.0], [-1.102, 3.024, 36.56]], "species": ["Zn", "Y", "Y", "Zn", "Y", "Zn", "Zn", "Y", "Y", "Zn", "Y", "Y", "Si", "Si", "Si", "Si", "Si", "Si", "C", "C", "C", "C", "C", "C", "Si", "Si", "Si", "Si", "Si", "Si", "C", "C", "C", "C", "C", "C", "Si", "Si", "Si", "Si", "Si", "Si", "C", "C", "C", "C", "C", "C", "Si", "Si", "Si", "Si", "Si", "Si", "C", "C", "C", "C", "C", "C", "Si", "Si", "Si", "Si", "Si", "Si", "C", "C", "C", "C", "C", "C", "Si", "Si", "Si", "Si", "Si", "Si", "C", "C", "C", "C", "C", "C", "Si", "Si", "Si", "Si", "Si", "Si", "C", "C", "C", "C", "C", "C", "Si", "Si", "Si", "Si", "Si", "Si", "C", "C", "C", "C", "C", "C", "Si", "Si", "Si", "Si", "Si", "Si", "C", "C", "C", "C", "C", "C", "Si", "Si", "Si", "Si", "Si", "Si", "Zn", "Y", "Zn", "Zn", "Y", "Y", "Y", "Y", "Y", "Zn", "Zn", "Zn", "Y", "Zn", "Y", "Zn", "Y", "Zn", "Y", "Zn", "Y", "Zn", "Y", "Zn"], "cartesian_positions_angstrom": [[2.463, 4.549, -15.187], [1.486, 1.564, -15.274], [3.757, 7.849, -15.267], [0.654, 7.752, -15.146], [5.571, 4.735, -15.145], [4.681, 1.635, -14.943], [2.648, 9.32, -12.972], [3.304, 3.034, -12.684], [1.991, 6.31, -12.756], [5.064, 6.142, -12.624], [5.859, 9.067, -12.415], [0.154, 3.202, -11.98], [4.309, 7.58, -10.415], [1.811, 1.521, -10.376], [4.385, 1.552, -10.36], [4.374, 4.618, -10.322], [1.762, 7.726, -10.341], [1.863, 4.646, -10.293], [4.602, 9.198, -9.335], [4.618, 3.062, -9.225], [1.541, 3.074, -9.264], [1.58, 0.013, -9.258], [4.592, 6.139, -9.232], [1.563, 6.177, -9.236], [0.0, 9.227, -8.232], [6.154, 6.151, -8.202], [6.162, 3.073, -8.172], [3.098, 9.223, -8.156], [3.079, 3.072, -8.139], [3.082, 6.159, -8.124], [6.158, 1.521, -7.104], [6.161, 7.698, -7.111], [6.158, 4.617, -7.09], [3.086, 1.528, -7.07], [3.071, 4.61, -7.058], [3.089, 7.7, -7.058], [1.535, 1.526, -5.994], [4.628, 1.535, -5.99], [1.535, 7.699, -5.994], [1.53, 4.615, -5.984], [4.624, 4.615, -5.988], [4.633, 7.698, -5.99], [1.535, 3.071, -4.903], [1.536, 6.158, -4.902], [1.536, -0.004, -4.899], [4.622, 3.076, -4.901], [4.622, 6.157, -4.902], [4.624, -0.001, -4.899], [3.079, 0.0, -3.81], [3.079, 3.079, -3.81], [3.079, 6.157, -3.81], [6.157, 0.0, -3.81], [6.157, 3.079, -3.81], [6.157, 6.157, -3.81], [3.079, 1.539, -2.721], [3.079, 4.618, -2.721], [3.079, 7.696, -2.721], [6.157, 1.539, -2.721], [6.157, 4.618, -2.721], [6.157, 7.696, -2.721], [4.618, 7.696, -1.633], [4.618, 1.539, -1.633], [4.618, 4.618, -1.633], [1.539, 7.696, -1.633], [1.539, 1.539, -1.633], [1.539, 4.618, -1.633], [4.618, 0.0, -0.544], [4.618, 3.079, -0.544], [4.618, 6.157, -0.544], [1.539, 0.0, -0.544], [1.539, 3.079, -0.544], [1.539, 6.157, -0.544], [0.0, 6.157, 0.544], [0.0, 0.0, 0.544], [0.0, 3.079, 0.544], [3.079, 6.157, 0.544], [3.079, 0.0, 0.544], [3.079, 3.079, 0.544], [0.0, 7.696, 1.633], [0.0, 1.539, 1.633], [0.0, 4.618, 1.633], [3.079, 7.696, 1.633], [3.079, 1.539, 1.633], [3.079, 4.618, 1.633], [1.539, 4.618, 2.721], [1.539, 7.696, 2.721], [1.539, 1.539, 2.721], [4.618, 4.618, 2.721], [4.618, 7.696, 2.721], [4.618, 1.539, 2.721], [1.539, 6.157, 3.81], [1.539, 0.0, 3.81], [1.539, 3.079, 3.81], [4.618, 6.157, 3.81], [4.618, 0.0, 3.81], [4.618, 3.079, 3.81], [3.082, 3.076, 4.897], [3.08, 6.162, 4.902], [3.08, -0.004, 4.902], [6.154, 3.081, 4.897], [6.155, 6.16, 4.903], [6.156, -0.005, 4.902], [3.084, 4.62, 5.981], [6.152, 1.538, 5.981], [6.151, 4.622, 5.987], [3.083, 1.534, 5.986], [6.156, 7.694, 6.007], [3.079, 7.699, 6.007], [1.545, 4.611, 7.059], [1.533, 1.546, 7.058], [4.611, 4.611, 7.082], [4.623, 1.546, 7.081], [1.539, 7.697, 7.104], [4.617, 7.697, 7.102], [1.539, 3.078, 8.124], [1.533, 0.023, 8.167], [1.545, 6.135, 8.167], [4.617, 3.078, 8.166], [4.627, 9.234, 8.197], [4.606, 6.159, 8.196], [3.066, 0.208, 9.255], [0.01, 5.952, 9.253], [0.02, 3.169, 9.253], [3.058, 2.986, 9.253], [3.054, 6.079, 9.319], [0.023, 0.078, 9.318], [1.54, 7.698, 11.178], [4.618, 7.697, 11.213], [5.711, 1.697, 11.329], [3.53, 4.457, 11.332], [0.468, 4.624, 11.673], [2.609, 1.542, 11.682], [4.635, 3.071, 13.959], [0.446, 9.177, 13.912], [2.628, 6.206, 13.909], [5.63, 6.278, 14.036], [3.601, 9.109, 14.026], [1.554, 3.108, 14.081], [4.594, 7.697, 16.497], [1.521, 7.691, 16.38], [0.468, 4.668, 16.423], [3.541, 4.616, 16.355], [2.571, 1.506, 16.388], [5.669, 1.505, 16.391], [2.584, 6.092, 18.93], [5.663, 6.234, 18.949], [4.61, 3.063, 18.851], [1.508, 3.057, 18.867], [0.539, 9.22, 18.929], [3.594, 9.23, 18.89]]}}, {"contact_face": "(210)", "contact_strains_percent": [5.7, -5.4], "area_angstrom2": 56.9, "formula": "C60Si65Y16Zn14", "electron_barrier_eV": 0.66, "hole_barrier_eV": 1.56, "interface_energy_J_per_m2": 1.45, "rough_electron_barriers_at_the_semiconductors_upper_and_lower_faces_from_the_field_in_its_middle_eV": [0.13, 1.2], "k_mesh": [4, 4, 1], "largest_force_eV_per_angstrom": 0.059, "relaxation_settled": true, "thickest_mixed_layer_angstrom": 1.5, "contact_atoms": 30, "contact_atoms_over_3.6_angstrom_from_the_semiconductors": 16, "structure_from_the_learned_potential": {"lattice_angstrom": [[3.079, 6.157, 0.0], [-6.157, 6.157, 0.0], [-0.253, 0.314, 35.639]], "species": ["Y", "Y", "Zn", "Zn", "Y", "Y", "Zn", "Si", "Y", "Y", "Si", "Si", "Si", "Si", "C", "C", "C", "C", "C", "C", "Si", "Si", "Si", "Si", "Si", "Si", "C", "C", "C", "C", "C", "C", "Si", "Si", "Si", "Si", "Si", "Si", "C", "C", "C", "C", "C", "C", "Si", "Si", "Si", "Si", "Si", "Si", "C", "C", "C", "C", "C", "C", "Si", "Si", "Si", "Si", "Si", "Si", "C", "C", "C", "C", "C", "C", "Si", "Si", "Si", "Si", "Si", "Si", "C", "C", "C", "C", "C", "C", "Si", "Si", "Si", "Si", "Si", "Si", "C", "C", "C", "C", "C", "C", "Si", "Si", "Si", "Si", "Si", "Si", "C", "C", "C", "C", "C", "C", "Si", "Si", "Si", "Si", "Si", "Si", "C", "C", "C", "C", "C", "C", "Si", "Si", "Si", "Si", "Si", "Si", "C", "C", "C", "C", "C", "C", "Si", "Si", "Si", "Si", "Si", "Si", "Zn", "Y", "Y", "Zn", "Zn", "Y", "Y", "Zn", "Zn", "Y", "Y", "Zn", "Zn", "Y", "Y", "Zn", "Zn", "Y", "Y", "Zn", "Zn"], "cartesian_positions_angstrom": [[0.541, 2.699, -14.609], [2.386, 5.543, -14.731], [-3.906, 6.362, -13.912], [-2.654, 9.085, -13.71], [-0.811, 6.733, -13.013], [-2.676, 3.834, -12.936], [-0.855, 1.25, -12.499], [-2.315, 11.117, -12.34], [-4.239, 7.551, -10.986], [1.205, 4.682, -10.948], [-1.818, 4.679, -10.32], [-1.269, 7.685, -10.307], [1.223, 7.726, -10.286], [-4.35, 4.586, -10.236], [-4.604, 9.217, -9.357], [-1.551, 3.129, -9.261], [1.509, 6.228, -9.238], [-4.588, 6.091, -9.219], [-1.529, 9.203, -9.233], [-1.555, 6.175, -9.191], [0.068, 3.067, -8.254], [-3.146, 9.244, -8.236], [3.074, 6.16, -8.234], [0.022, 6.146, -8.14], [-3.105, 6.182, -8.121], [-3.071, 3.086, -8.114], [0.011, 1.542, -7.108], [-3.094, 10.778, -7.104], [0.005, 4.594, -7.084], [-3.084, 7.726, -7.066], [-0.002, 7.694, -7.054], [-3.072, 4.627, -7.045], [-1.521, 1.538, -5.997], [1.542, 4.612, -5.998], [-4.626, 7.706, -5.994], [-1.558, 10.779, -5.996], [-1.525, 4.611, -5.983], [-1.547, 7.708, -5.982], [-1.535, 3.074, -4.893], [-1.538, 6.159, -4.896], [-1.544, 9.244, -4.892], [-4.623, 6.162, -4.9], [1.538, 3.081, -4.892], [1.542, 6.154, -4.901], [3.079, 6.157, -3.81], [0.0, 3.079, -3.81], [0.0, 6.157, -3.81], [0.0, 9.236, -3.81], [-3.079, 6.157, -3.81], [-3.079, 9.236, -3.81], [0.0, 1.539, -2.721], [0.0, 4.618, -2.721], [0.0, 7.696, -2.721], [-3.079, 4.618, -2.721], [-3.079, 7.696, -2.721], [-3.079, 10.775, -2.721], [-1.539, 10.775, -1.633], [-4.618, 7.696, -1.633], [1.539, 4.618, -1.633], [1.539, 7.696, -1.633], [-1.539, 4.618, -1.633], [-1.539, 7.696, -1.633], [-4.618, 6.157, -0.544], [1.539, 3.079, -0.544], [1.539, 6.157, -0.544], [-1.539, 3.079, -0.544], [-1.539, 6.157, -0.544], [-1.539, 9.236, -0.544], [0.0, 9.236, 0.544], [-3.079, 6.157, 0.544], [-3.079, 9.236, 0.544], [3.079, 6.157, 0.544], [0.0, 3.079, 0.544], [0.0, 6.157, 0.544], [-3.079, 4.618, 1.633], [-3.079, 7.696, 1.633], [-3.079, 10.775, 1.633], [0.0, 1.539, 1.633], [0.0, 4.618, 1.633], [0.0, 7.696, 1.633], [1.539, 7.696, 2.721], [-1.539, 4.618, 2.721], [-1.539, 7.696, 2.721], [-1.539, 10.775, 2.721], [-4.618, 7.696, 2.721], [1.539, 4.618, 2.721], [-1.539, 3.079, 3.81], [-1.539, 6.157, 3.81], [-1.539, 9.236, 3.81], [-4.618, 6.157, 3.81], [1.539, 3.079, 3.81], [1.539, 6.157, 3.81], [3.079, 6.155, 4.899], [0.001, 3.074, 4.894], [0.002, 6.152, 4.898], [0.001, 9.233, 4.894], [-3.079, 6.158, 4.899], [-3.079, 9.234, 4.894], [-3.081, 4.613, 5.989], [0.004, 4.607, 5.99], [0.005, 7.696, 5.991], [-3.08, 10.768, 5.992], [-3.082, 7.702, 5.994], [0.001, 1.54, 5.995], [-1.539, 4.603, 7.064], [-1.536, 7.705, 7.068], [-1.541, 10.769, 7.073], [-1.536, 1.535, 7.08], [1.542, 4.601, 7.078], [-4.62, 7.707, 7.082], [-1.539, 6.152, 8.135], [-4.623, 6.161, 8.16], [1.546, 6.136, 8.169], [-1.536, 3.073, 8.187], [-1.539, 9.239, 8.186], [1.539, 3.079, 8.215], [-3.071, 6.162, 9.203], [-0.012, 6.129, 9.21], [-3.074, 12.301, 9.25], [-3.075, 3.081, 9.268], [-3.063, 9.239, 9.29], [-0.015, 3.071, 9.294], [-0.014, 7.656, 10.294], [-3.059, 4.658, 10.316], [-3.067, 7.693, 10.348], [-0.025, 1.527, 10.368], [-0.038, 4.608, 10.378], [-3.039, 10.771, 10.391], [-4.613, 7.413, 11.388], [1.496, 7.318, 11.39], [1.53, 4.884, 11.397], [-1.531, 7.346, 11.389], [-4.537, 4.978, 11.432], [-1.58, 4.935, 11.476], [0.012, 9.052, 12.492], [-2.949, 9.358, 13.055], [-0.144, 2.982, 13.114], [1.915, 5.996, 13.627], [-4.67, 6.42, 13.67], [-0.945, 6.909, 14.384], [-2.976, 4.248, 14.956], [0.457, 4.588, 15.506], [-1.339, 1.627, 15.525], [-2.97, 11.455, 16.229], [-4.218, 8.128, 16.14], [-1.429, 8.768, 16.85], [-2.423, 6.068, 17.168], [0.323, 6.618, 17.977], [-1.036, 3.42, 17.76], [1.834, 3.992, 18.531], [0.467, 1.031, 18.66], [-2.781, 7.845, 19.522], [-4.141, 4.599, 19.144], [-1.342, 5.291, 20.203], [0.48, 8.428, 20.338]]}, "structure_relaxed_in_r2scan": {"lattice_angstrom": [[3.079, 6.157, 0.0], [-6.157, 6.157, 0.0], [-0.317, 0.503, 35.627]], "species": ["Y", "Y", "Zn", "Zn", "Y", "Y", "Zn", "Si", "Y", "Y", "Si", "Si", "Si", "Si", "C", "C", "C", "C", "C", "C", "Si", "Si", "Si", "Si", "Si", "Si", "C", "C", "C", "C", "C", "C", "Si", "Si", "Si", "Si", "Si", "Si", "C", "C", "C", "C", "C", "C", "Si", "Si", "Si", "Si", "Si", "Si", "C", "C", "C", "C", "C", "C", "Si", "Si", "Si", "Si", "Si", "Si", "C", "C", "C", "C", "C", "C", "Si", "Si", "Si", "Si", "Si", "Si", "C", "C", "C", "C", "C", "C", "Si", "Si", "Si", "Si", "Si", "Si", "C", "C", "C", "C", "C", "C", "Si", "Si", "Si", "Si", "Si", "Si", "C", "C", "C", "C", "C", "C", "Si", "Si", "Si", "Si", "Si", "Si", "C", "C", "C", "C", "C", "C", "Si", "Si", "Si", "Si", "Si", "Si", "C", "C", "C", "C", "C", "C", "Si", "Si", "Si", "Si", "Si", "Si", "Zn", "Y", "Y", "Zn", "Zn", "Y", "Y", "Zn", "Zn", "Y", "Y", "Zn", "Zn", "Y", "Y", "Zn", "Zn", "Y", "Y", "Zn", "Zn"], "cartesian_positions_angstrom": [[0.62, 2.505, -14.638], [2.171, 5.436, -14.688], [-3.917, 6.129, -13.902], [-2.573, 9.052, -13.688], [-0.902, 6.602, -12.974], [-2.601, 3.611, -12.783], [-0.818, 1.131, -12.475], [-2.364, 11.092, -12.34], [-4.261, 7.536, -10.972], [1.167, 4.689, -10.881], [-1.825, 4.723, -10.302], [-1.307, 7.697, -10.314], [1.284, 7.722, -10.302], [-4.369, 4.59, -10.234], [-4.601, 9.201, -9.35], [-1.561, 3.136, -9.283], [1.505, 6.245, -9.221], [-4.583, 6.087, -9.208], [-1.523, 9.211, -9.235], [-1.54, 6.188, -9.186], [0.058, 3.072, -8.246], [-3.132, 9.24, -8.225], [3.076, 6.161, -8.217], [0.019, 6.152, -8.121], [-3.099, 6.187, -8.11], [-3.074, 3.09, -8.114], [0.009, 1.548, -7.104], [-3.091, 10.775, -7.1], [0.003, 4.595, -7.079], [-3.082, 7.726, -7.06], [-0.004, 7.704, -7.048], [-3.068, 4.627, -7.043], [-1.522, 1.543, -5.994], [1.544, 4.612, -5.997], [-4.625, 7.71, -5.993], [-1.556, 10.78, -5.994], [-1.526, 4.611, -5.978], [-1.548, 7.71, -5.976], [-1.535, 3.074, -4.89], [-1.537, 6.159, -4.893], [-1.542, 9.245, -4.889], [-4.623, 6.163, -4.899], [1.538, 3.082, -4.89], [1.542, 6.157, -4.901], [3.079, 6.157, -3.81], [0.0, 3.079, -3.81], [0.0, 6.157, -3.81], [0.0, 9.236, -3.81], [-3.079, 6.157, -3.81], [-3.079, 9.236, -3.81], [0.0, 1.539, -2.721], [0.0, 4.618, -2.721], [0.0, 7.696, -2.721], [-3.079, 4.618, -2.721], [-3.079, 7.696, -2.721], [-3.079, 10.775, -2.721], [-1.539, 10.775, -1.633], [-4.618, 7.696, -1.633], [1.539, 4.618, -1.633], [1.539, 7.696, -1.633], [-1.539, 4.618, -1.633], [-1.539, 7.696, -1.633], [-4.618, 6.157, -0.544], [1.539, 3.079, -0.544], [1.539, 6.157, -0.544], [-1.539, 3.079, -0.544], [-1.539, 6.157, -0.544], [-1.539, 9.236, -0.544], [0.0, 9.236, 0.544], [-3.079, 6.157, 0.544], [-3.079, 9.236, 0.544], [3.079, 6.157, 0.544], [0.0, 3.079, 0.544], [0.0, 6.157, 0.544], [-3.079, 4.618, 1.633], [-3.079, 7.696, 1.633], [-3.079, 10.775, 1.633], [0.0, 1.539, 1.633], [0.0, 4.618, 1.633], [0.0, 7.696, 1.633], [1.539, 7.696, 2.721], [-1.539, 4.618, 2.721], [-1.539, 7.696, 2.721], [-1.539, 10.775, 2.721], [-4.618, 7.696, 2.721], [1.539, 4.618, 2.721], [-1.539, 3.079, 3.81], [-1.539, 6.157, 3.81], [-1.539, 9.236, 3.81], [-4.618, 6.157, 3.81], [1.539, 3.079, 3.81], [1.539, 6.157, 3.81], [3.08, 6.156, 4.897], [0.001, 3.077, 4.892], [0.002, 6.155, 4.896], [0.001, 9.233, 4.89], [-3.079, 6.157, 4.896], [-3.078, 9.235, 4.891], [-3.079, 4.61, 5.983], [0.004, 4.609, 5.988], [0.006, 7.699, 5.987], [-3.075, 10.768, 5.987], [-3.078, 7.702, 5.988], [0.003, 1.543, 5.991], [-1.54, 4.604, 7.062], [-1.535, 7.706, 7.064], [-1.535, 10.766, 7.07], [-1.535, 1.539, 7.074], [1.546, 4.601, 7.072], [-4.615, 7.706, 7.077], [-1.538, 6.156, 8.126], [-4.614, 6.156, 8.148], [1.549, 6.138, 8.152], [-1.537, 3.075, 8.176], [-1.533, 9.236, 8.182], [1.55, 3.079, 8.201], [-3.065, 6.164, 9.203], [-0.008, 6.138, 9.2], [-3.067, 12.302, 9.23], [-3.072, 3.076, 9.272], [-3.056, 9.238, 9.293], [-0.007, 3.071, 9.278], [-0.01, 7.65, 10.301], [-3.056, 4.657, 10.309], [-3.06, 7.688, 10.359], [-0.004, 1.514, 10.319], [-0.022, 4.618, 10.344], [-3.042, 10.779, 10.391], [-4.627, 7.451, 11.403], [1.529, 7.36, 11.394], [1.518, 4.883, 11.401], [-1.522, 7.337, 11.426], [-4.526, 4.982, 11.438], [-1.565, 4.902, 11.467], [0.038, 9.053, 12.583], [-2.962, 9.372, 13.056], [-0.174, 2.981, 13.229], [1.891, 5.984, 13.615], [-4.704, 6.416, 13.645], [-1.007, 6.986, 14.434], [-2.96, 4.299, 14.997], [0.435, 4.663, 15.513], [-1.42, 1.577, 15.566], [-2.981, 11.488, 16.233], [-4.211, 8.18, 16.244], [-1.412, 8.826, 16.928], [-2.552, 6.05, 17.274], [0.217, 6.612, 18.056], [-1.086, 3.405, 17.764], [1.812, 4.065, 18.581], [0.371, 1.011, 18.719], [-2.811, 7.889, 19.59], [-4.242, 4.643, 19.262], [-1.454, 5.211, 20.266], [0.483, 8.559, 20.378]]}}], "notes_on_the_results": {"notes": ["the search could add or remove atoms at the chemical potentials given, as if from a reservoir, and the interface energy includes what that gained; had the two crystals been their only source, with pure elements left over, the same cells would give 1.88 J/m², or less if those elements reacted in turn"]}, "run_times": ["structure search with the learned potential PET-MAD, 3 runs (123 to 155 atoms): 694 to 740 s each on 16 vCPUs (AMD EPYC).", "r²SCAN relaxation in our DFT code, 3 runs (123 to 155 atoms): 176 to 353 s each on 16 vCPUs (Intel Xeon).", "r²SCAN single point in our DFT code (123 atoms): 435 s on 16 vCPUs (Intel Xeon).", "r²SCAN single point in our DFT code, 2 runs (150 to 155 atoms): 121 to 123 s each on 16 vCPUs (Intel Xeon)."]}